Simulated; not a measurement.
{"formula": "Ta3VRu2", "space_group": "Cmmm", "property": "Mössbauer parameters", "of": {"nucleus": "99Ru"}, "method": {"name": "r²SCAN", "program": "dft", "known_error": "In our tests its isomer shifts missed 11 measured ones by 0.06 mm/s on average, of a range of 1.9."}, "notes": ["The parameters are for atoms at rest. Velocities are for the γ ray of 89.4 keV. The coupling is eQVzz, for the excited level's tabulated quadrupole moment Q of +231 mb (Stone, IAEA, INDC(NDS)-0833, 2021). A site's number counts its element's sites in the structure's order.", "The isomer shift is against Ru metal, from the density at the nucleus by a straight line that is fitted to the measured shifts of 11 sites. Four of those are complex ions, which we calculated in salts of our own choice. We haven't compared this nucleus's calculated couplings with measured ones.", "Spin–orbit coupling is left out, which can move the gradients at and beside Ta. In our tests it moved some heavy elements' by next to nothing, and Bi's in Bi₂Se₃ by over half."], "structure": {"cell": {"a": 4.446, "b": 13.324, "c": 6.305}, "sites": [["Ta", "4k", 0, 0, 0.2451], ["Ta", "8n", 0, 0.3315, 0.2446], ["V", "4i", 0, 0.1658, 0], ["Ru", "2b", 0.5, 0, 0], ["Ru", "2c", 0.5, 0, 0.5], ["Ru", "4j", 0, 0.1656, 0.5]], "relaxed_in": "r²SCAN", "starting_structure": "a calculated one from the Alexandria database"}, "values": {"sites": {"Ru1": {"isomer_shift_mm_per_s": 0.15, "quadrupole_coupling_mm_per_s": 0.7, "Vzz_1e21_V_per_m2": 8.99, "asymmetry": 0.0, "Vzz_axis": "along c"}, "Ru2": {"isomer_shift_mm_per_s": -0.09, "quadrupole_coupling_mm_per_s": 0.19, "Vzz_1e21_V_per_m2": 2.5, "asymmetry": 0.27, "Vzz_axis": "along c"}, "Ru3": {"isomer_shift_mm_per_s": 0.01, "quadrupole_coupling_mm_per_s": -0.55, "Vzz_1e21_V_per_m2": -7.16, "asymmetry": 0.0, "Vzz_axis": "along c"}}, "mean_isomer_shift_mm_per_s": 0.02}, "ground_state": {"method": "r²SCAN", "program": "dft", "energy_above_hull_meV_per_atom": 0, "magnetic_order": "none"}, "notes_on_the_results": {"notes": ["At Ru2, a coarser mesh of k-points changes the quadrupole coupling by 0.01 mm/s.", "By Löwdin's projections, Ru1's d orbitals hold 7.27 electrons, and dxy + dx²−y² − (dxz + dyz)/2 − dz² is 0.00, with z along the axis of Vzz; Ru2's d orbitals hold 7.38 electrons, and dxy + dx²−y² − (dxz + dyz)/2 − dz² is +0.05, with z along the axis of Vzz; Ru3's d orbitals hold 7.33 electrons, and dxy + dx²−y² − (dxz + dyz)/2 − dz² is +0.02, with z along the axis of Vzz. These counts move charge from anions to cations, so they compare only between sites with like neighbours, and to about 0.03 electron. A positive imbalance makes Vzz more positive, but uneven p orbitals, which aren't counted, often outweigh it."]}, "run_times": {"this_property": ["r²SCAN single point with electric field gradients (12 atoms, 1,050 k-points): 11 s on 16 vCPUs (AMD EPYC).", "r²SCAN single point with electric field gradients (12 atoms, 480 k-points): 36 s on 4 vCPUs (AMD EPYC).", "r²SCAN single point (12 atoms, 480 k-points): 53 s on 4 vCPUs (AMD EPYC).", "Together these used 8.9 vCPU-minutes."]}}